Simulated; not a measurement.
{"material": "R-3m Bi(01-12) on P2₁/m MoTe₂(001)", "family": "joints between two conductors", "design": {"substrate": "MoTe2 P2_1/m", "film": "Bi", "fit": 1}, "method": "One abrupt interface between two stoichiometric slabs in vacuum, at 0 K, with the film strained to the substrate. Indices are on the axes of each space group's standard setting. Each crystal was relaxed beforehand in r²SCAN+rVV10 in VASP. The learned potential PET-MAD ranked its faces and endings, and with D3 chose the arrangement, and but for magnetic metals and some other magnets set the film's thinning and inner displacements and each slab's far face, which DFT holds as they are. r²SCAN+rVV10 in our DFT code (PAW, 480 eV, dipole correction) relaxed up to 6 Å on each side of the interface, and the same atoms of each slab alone, for up to three pairs of endings. The values are those of the pair with the highest work of separation less the cost of its two cuts, which is the potential's less what the bare slabs gain in DFT.", "check_against_measurements": {"summary": "The works were compared with published values for 30 pairs. The 6 pairs of solid elements, whose values rest on estimated surface energies, were 0.27 J/m² off (root mean square), but the 24 of a metal on a carbide, nitride or boride, mostly measured as liquid drops and then raised by 28% (the median by which the solid metals' calculated surface energies exceed their liquids' measured surface tensions), were 1.3 J/m² too high on average, and their differences hardly beat predicting none (1.15 against 1.26 J/m²). The work functions of 41 faces, nearly all of elements, were 0.31 eV off, and 0.11 eV too low on average. Works between other compounds, and the distance, are unchecked. About a fifth of the library was added after this comparison: most of its magnets, ordered alloys and semimetals, every crystal of over 24 atoms, and those with Pr, Nd or a noble gas.", "properties": {"work of separation": {"bar": "missed, with an error in a change of 1.18 J/m², against a bar of 0.45 and 1.44 for predicting no change", "least_change_taken_as_resolved": "1.45 J/m²"}, "contact potential": {"bar": "missed, with an error in a change of 0.41 eV, against a bar of 0.30 and 0.82 for predicting no change", "least_change_taken_as_resolved": "0.45 eV"}}}, "warnings": ["So thin a slab of Bi(01-12) tends to pair its four planes into two bilayers, and then lacks the bulk's interior.", "Nothing tests how far the two crystals would react in time, or whether this interface could be grown. Other faces, endings or oxygen contents can give very different values."], "caution": "Some of these results are doubtful; see the notes after them.", "substrate": {"formula": "MoTe2", "space_group": "P2_1/m", "lattice_lengths_A": [6.331, 3.497, 14.167], "face": "(001)", "cells_in_the_ending": 1, "outer_planes_before_relaxing": "Te, Te at 0.6 Å, Mo₂ at 2.1 Å", "on_the_relaxed_bare_face": "each element's outermost atom lies at a depth of 0.0 Å for Te and 1.9 Å for Mo", "bare_work_function_eV": 4.77}, "film": {"formula": "Bi", "space_group": "R-3m", "lattice_lengths_A": [4.524, 4.524, 12.052], "face": "(01-12)", "cells_in_the_ending": 1, "outer_planes_before_relaxing": "Bi₂, Bi₂ at 3.4 Å", "note": "The lattice lengths are the unstrained crystal's, and the bare levels the strained film's.", "bare_work_function_eV": 4.11}, "fit": "6 cells of Bi(01-12) on 6 of MoTe₂(001), with [4-1-3-1] along [010], in 132.8 Å² and 120 atoms; the film is strained by +2.5% and −0.4% in the plane and −0.2% along its normal", "values": {"work_of_separation_J_per_m2": 0.43, "shortest_distance_across_A": 3.48, "contact_potential_eV": -0.66}, "standard_errors": {"contact_potential_eV": 0.1, "shortest_distance_across_A": 0.01}, "definitions": {"work_of_separation_J_per_m2": "The energy to part the interface into two relaxed slabs, with the film still strained.", "shortest_distance_across_A": "The shortest distance between an atom of the substrate and one of the film.", "contact_potential_eV": "The film's work function less the substrate's, on the bare faces that join.", "standard_errors": "Rough allowances for tied endings, a field in a slab, charge in r²SCAN's bands or a semimetal's gap on the k-mesh. They aren't statistical, and leave out the method's own error."}, "search": ["the learned potential PET-MAD, with D3's dispersion, relaxed 32 placings of 2 pairs of endings, and has a work of separation of 0.43 J/m² for this one", "MoTe₂ ends, before relaxing and in one cell of its face, in Te, Te at 0.6 Å, Mo₂ at 2.1 Å", "Bi ends, before relaxing and in one cell of its face, in Bi₂, Bi₂ at 3.4 Å"], "other_endings": ["in the same DFT with MoTe₂ ending in another arrangement of the same planes, which ranks 0.00 J/m² behind: contact potential −0.64 eV and work of separation 0.42 J/m², with a bare work function of 4.75 eV for MoTe₂ and Bi–Te nearest across (its joined cell's furthest atom, of Bi, moved 0.42 Å)", "another pair of endings ties with the first, in this ranking or in the potential's alone, so its values could have come first"], "bonding": "shortest distance across 3.48 Å (Bi–Te, the film's atom first); contacts within 1.17 times their covalent radii and 0.7 Å of both atoms' shortest: none", "structure": {"cell_A": [[-10.492, 0.0, 0.0], [-3.497, -12.662, 0.0], [0.0, 0.0, 38.4]], "symbols": "Te Te Mo Mo Te Te Te Te Mo Mo Te Te Te Te Mo Mo Te Te Te Te Mo Mo Te Te Te Te Mo Mo Te Te Te Te Mo Mo Te Te Te Te Mo Mo Te Te Te Te Mo Mo Te Te Te Te Mo Mo Te Te Te Te Mo Mo Te Te Te Te Mo Mo Te Te Te Te Mo Mo Te Te Bi Bi Bi Bi Bi Bi Bi Bi Bi Bi Bi Bi Bi Bi Bi Bi Bi Bi Bi Bi Bi Bi Bi Bi Bi Bi Bi Bi Bi Bi Bi Bi Bi Bi Bi Bi Bi Bi Bi Bi Bi Bi Bi Bi Bi Bi Bi Bi", "substrate_atoms": 72, "positions_from_the_learned_potential_A": [[-9.61, -1.29, 7.28], [-7.87, -4.43, 7.85], [-7.87, -1.95, 9.23], [-9.62, -6.0, 9.43], [-9.62, -3.53, 10.78], [-7.87, -0.33, 11.38], [-7.87, -2.97, 14.21], [-13.12, -12.5, 14.81], [-9.61, -2.3, 16.16], [-7.85, -4.61, 16.34], [-7.88, -0.76, 17.75], [-9.59, -3.94, 18.29], [-6.12, -1.29, 7.28], [-4.37, -4.43, 7.85], [-4.37, -1.95, 9.23], [-6.12, -6.0, 9.43], [-6.12, -3.53, 10.78], [-4.37, -0.33, 11.38], [-4.37, -2.97, 14.21], [-9.62, -12.5, 14.81], [-6.12, -2.31, 16.16], [-4.36, -4.6, 16.33], [-4.37, -0.75, 17.72], [-6.09, -3.96, 18.29], [-9.61, -7.62, 7.28], [-7.87, -10.76, 7.85], [-7.87, -8.29, 9.23], [-9.62, -12.33, 9.43], [-9.62, -9.86, 10.78], [-7.87, -6.66, 11.38], [-7.86, -9.32, 14.21], [-9.6, -6.17, 14.8], [-9.61, -8.64, 16.16], [-7.88, -10.94, 16.35], [-7.87, -7.08, 17.71], [-9.63, -10.29, 18.3], [-2.62, -1.29, 7.28], [-11.36, -4.43, 7.85], [-0.87, -1.95, 9.23], [-2.62, -6.0, 9.43], [-2.62, -3.53, 10.78], [-0.87, -0.33, 11.38], [-0.87, -2.98, 14.2], [-6.12, -12.49, 14.8], [-2.61, -2.3, 16.15], [-11.34, -4.61, 16.34], [-0.87, -0.75, 17.73], [-2.6, -3.93, 18.27], [-6.12, -7.62, 7.28], [-4.37, -10.76, 7.85], [-4.37, -8.29, 9.23], [-6.12, -12.33, 9.43], [-6.12, -9.86, 10.78], [-4.37, -6.66, 11.38], [-4.37, -9.32, 14.2], [-6.11, -6.16, 14.79], [-6.11, -8.63, 16.15], [-4.38, -10.94, 16.35], [-4.36, -7.07, 17.69], [-6.13, -10.26, 18.29], [-2.62, -7.62, 7.28], [-11.36, -10.76, 7.85], [-11.36, -8.29, 9.23], [-13.12, -12.33, 9.43], [-13.11, -9.86, 10.78], [-11.37, -6.66, 11.38], [-11.36, -9.32, 14.21], [-2.61, -6.16, 14.79], [-2.62, -8.63, 16.14], [-11.38, -10.94, 16.35], [-11.36, -7.08, 17.72], [-13.13, -10.25, 18.28], [-5.58, -10.16, 31.12], [-2.69, -0.98, 31.1], [-2.91, -0.72, 28.05], [-5.3, -10.51, 28.06], [-9.39, -12.42, 24.49], [-2.52, -1.1, 24.48], [-2.72, -0.83, 21.41], [-5.07, -10.64, 21.66], [-3.83, -3.83, 31.12], [-4.44, -7.31, 31.1], [-4.66, -7.05, 28.05], [-3.55, -4.18, 28.06], [-7.67, -6.08, 24.48], [-4.27, -7.42, 24.47], [-4.5, -7.17, 21.38], [-3.42, -4.28, 21.66], [-9.66, -12.27, 31.12], [-6.77, -3.09, 31.1], [-6.99, -2.83, 28.05], [-9.38, -12.62, 28.06], [-10.04, -1.85, 24.57], [-6.61, -3.2, 24.64], [-6.85, -2.88, 21.61], [-5.69, -0.04, 21.43], [-7.91, -5.94, 31.12], [-8.52, -9.43, 31.1], [-8.74, -9.16, 28.05], [-7.63, -6.29, 28.06], [-11.8, -8.19, 24.54], [-8.32, -9.54, 24.61], [-8.55, -9.22, 21.58], [-7.47, -6.36, 21.4], [-10.24, -1.72, 31.12], [-10.85, -5.2, 31.1], [-11.07, -4.94, 28.05], [-9.97, -2.07, 28.06], [-3.66, -3.96, 24.67], [-10.64, -5.33, 24.61], [-10.95, -5.01, 21.62], [-9.8, -2.13, 21.53], [-11.99, -8.05, 31.12], [-12.6, -11.54, 31.1], [-12.82, -11.27, 28.05], [-11.71, -8.4, 28.06], [-5.36, -10.29, 24.67], [-12.35, -11.67, 24.64], [-12.6, -11.38, 21.62], [-11.51, -8.47, 21.49]], "relaxed_positions_A": [[-9.61, -1.29, 7.28], [-7.87, -4.43, 7.85], [-7.87, -1.95, 9.23], [-9.62, -6.0, 9.43], [-9.62, -3.53, 10.78], [-7.87, -0.33, 11.38], [-7.87, -2.98, 14.28], [-13.12, -12.51, 14.89], [-9.61, -2.34, 16.23], [-7.85, -4.62, 16.42], [-7.87, -0.76, 17.81], [-9.58, -3.99, 18.36], [-6.12, -1.29, 7.28], [-4.37, -4.43, 7.85], [-4.37, -1.95, 9.23], [-6.12, -6.0, 9.43], [-6.12, -3.53, 10.78], [-4.37, -0.33, 11.38], [-4.37, -2.98, 14.28], [-9.63, -12.52, 14.88], [-6.13, -2.34, 16.24], [-4.36, -4.61, 16.41], [-4.37, -0.77, 17.78], [-6.1, -4.0, 18.36], [-9.61, -7.62, 7.28], [-7.87, -10.76, 7.85], [-7.87, -8.29, 9.23], [-9.62, -12.33, 9.43], [-9.62, -9.86, 10.78], [-7.87, -6.66, 11.38], [-7.87, -9.33, 14.28], [-9.61, -6.19, 14.87], [-9.62, -8.67, 16.23], [-7.88, -10.95, 16.43], [-7.86, -7.09, 17.77], [-9.63, -10.32, 18.37], [-2.62, -1.29, 7.28], [-11.36, -4.43, 7.85], [-0.87, -1.95, 9.23], [-2.62, -6.0, 9.43], [-2.62, -3.53, 10.78], [-0.87, -0.33, 11.38], [-0.86, -2.98, 14.28], [-6.12, -12.51, 14.88], [-2.61, -2.33, 16.22], [-11.33, -4.62, 16.42], [-0.87, -0.76, 17.81], [-2.6, -3.97, 18.34], [-6.12, -7.62, 7.28], [-4.37, -10.76, 7.85], [-4.37, -8.29, 9.23], [-6.12, -12.33, 9.43], [-6.12, -9.86, 10.78], [-4.37, -6.66, 11.38], [-4.37, -9.33, 14.28], [-6.11, -6.19, 14.87], [-6.12, -8.67, 16.22], [-4.38, -10.94, 16.44], [-4.36, -7.09, 17.76], [-6.14, -10.29, 18.37], [-2.62, -7.62, 7.28], [-11.36, -10.76, 7.85], [-11.36, -8.29, 9.23], [-13.12, -12.33, 9.43], [-13.11, -9.86, 10.78], [-11.37, -6.66, 11.38], [-11.36, -9.33, 14.28], [-2.61, -6.18, 14.87], [-2.61, -8.66, 16.22], [-11.38, -10.95, 16.43], [-11.35, -7.09, 17.79], [-13.13, -10.28, 18.36], [-5.45, -10.22, 31.16], [-2.56, -1.04, 31.13], [-2.78, -0.78, 28.09], [-5.18, -10.57, 28.1], [-9.38, -12.41, 24.56], [-2.55, -1.09, 24.52], [-2.73, -0.81, 21.42], [-5.07, -10.64, 21.69], [-3.7, -3.89, 31.16], [-4.31, -7.38, 31.13], [-4.53, -7.11, 28.09], [-3.43, -4.24, 28.1], [-7.68, -6.08, 24.55], [-4.27, -7.43, 24.55], [-4.5, -7.15, 21.43], [-3.45, -4.28, 21.7], [-9.53, -12.33, 31.16], [-6.64, -3.16, 31.13], [-6.86, -2.89, 28.09], [-9.26, -12.68, 28.1], [-10.06, -1.85, 24.62], [-6.64, -3.2, 24.69], [-6.87, -2.87, 21.63], [-5.72, -0.04, 21.46], [-7.78, -6.0, 31.16], [-8.39, -9.49, 31.13], [-8.61, -9.22, 28.09], [-7.51, -6.35, 28.1], [-11.79, -8.2, 24.59], [-8.32, -9.54, 24.65], [-8.53, -9.22, 21.59], [-7.47, -6.36, 21.44], [-10.11, -1.78, 31.16], [-10.72, -5.27, 31.13], [-10.95, -5.0, 28.09], [-9.84, -2.13, 28.1], [-3.66, -3.94, 24.74], [-10.66, -5.34, 24.65], [-10.97, -5.01, 21.62], [-9.85, -2.13, 21.56], [-11.86, -8.11, 31.16], [-12.47, -11.6, 31.13], [-12.69, -11.33, 28.09], [-11.59, -8.46, 28.1], [-5.34, -10.29, 24.73], [-12.37, -11.68, 24.69], [-12.59, -11.39, 21.66], [-11.51, -8.49, 21.52]], "largest_force_eV_per_A": 0.026}, "notes_on_the_results": {"warnings": ["MoTe₂ has few states at its Fermi level, which its faces, strain or doping can therefore move, and it's calculated without spin–orbit coupling.", "Bi has few states at its Fermi level, which its faces, strain or doping can therefore move, and it's calculated without spin–orbit coupling. On this k-mesh its slab shows a gap of 0.20 eV, within which that level is unsure, and the standard errors allow half of it."]}, "run_times": ["structure search with the learned potential PET-MAD and D3 (120 atoms): 135 s on 16 vCPUs (Intel Xeon).", "r²SCAN+rVV10 relaxation of a slab in our DFT code, 5 runs (48 to 120 atoms): 65 to 398 s each on 16 vCPUs (AMD EPYC, Intel Xeon).", "r²SCAN+rVV10 single point of a slab in our DFT code, 2 runs (120 atoms): 281 to 304 s each on 60 vCPUs (AMD EPYC).", "r²SCAN+rVV10 single point of a slab in our DFT code, 3 runs (48 to 72 atoms): 118 to 226 s each on 16 vCPUs (AMD EPYC, Intel Xeon)."]}